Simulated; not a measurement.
{"material": "amorphous SiO₂/largely crystalline HfO₂ with an oxide layer of 50% Ca and 50% Sm", "family": "dipole layers between amorphous silica and largely crystalline hafnia", "design": {"dopant": "Sm", "codopant": "Ca", "share": 50}, "added_cations_1e14_per_cm2": {"Ca": 3.63, "Sm": 3.63}, "method": "Learned potentials made this structure. NEP89 quenched the two films, and PET-MAD relaxed them, and then, with every mass set to 25 u, melted the middle of the stack at 5000 K, held it at 3200 K for 4.5 ps, cooled it to 1400 K in 9 ps and then to 100 K, and relaxed it. r²SCAN in our DFT code at 500 eV (PAW, Γ point, dipole correction) then relaxed it for up to 12 steps, towards 0.12 eV/Å. Atoms tagged 0 stayed where the potentials put them, and those tagged 2 moved as one body. The undoped stacks' and crystalline oxides' values were calculated beforehand in our DFT code, with the same PAW files. A threshold shift is the vacuum step of a blank, which is the same stack with a layer of HfO₂, less this stack's. The learned potential is poor for open 4f shells, so it melted Y in place of Sm, and only the DFT relaxation tells the two apart. There Sm is trivalent, with its 4f electrons held in the core, so their levels are left out of the gap.", "check_against_measurements": "This method missed its check: for six elements, differences between mean shifts were 0.32 V off, where 0.25 was allowed and predicting no change gives 0.44. That supports a large change's direction, and not its size. The other quantities are unchecked. No measured shift was compared for Ca. No measured shift was compared for Sm.", "limits": "There is no silicon channel, gate metal or fixed charge, and the layer was put at the interface by hand. The potentials have no explicit long-range electrostatics. PET-MAD's energies favour large dipoles more than r²SCAN's do, so it probably exaggerates differences between layers. The slab's free faces can set its gap. The melt's height is fixed by an assumed volume for each oxide, which the added thickness mostly repeats.", "note": "This is one small glass. Its step scatters from glass to glass by 0.6 to 1.2 V, depending on the layer, so only the mean of many is a prediction. A state's shares are as our DFT code divides it among the atoms, and another division would give other shares.", "caution": "Some of these results are doubtful; see the notes after them.", "zero_of_the_shifts": "The blank only adds HfO₂ to HfO₂, which should shift nothing, yet its vacuum step lies 0.26 ± 0.05 V from that of the stack with no layer, for an unknown cause. So the zero of these shifts is unsure by about that much, and those from the blank were mostly more negative than the measured ones.", "threshold_shift_of_all_cells_V": {"mean": -0.645, "standard_error": 0.078, "cells": 128, "mean_from_the_stack_with_no_layer": -0.38}, "r2SCAN": {"vacuum_step_hafnia_less_silica_eV": -1.701, "slab_gap_eV": 4.089, "highest_filled_state_shares": {"O": 0.95, "Si": 0.04, "Hf": 0.0, "Sm": 0.0, "Ca": 0.01}, "lowest_empty_state_shares": {"O": 0.41, "Si": 0.0, "Hf": 0.57, "Sm": 0.02, "Ca": 0.0}, "threshold_shift_V": -0.129, "largest_force_left_eV_per_angstrom": 0.076, "dopants": {"Ca": {"effective_coordination_number": 5.04, "oxygen_bond_angstrom": 2.375, "share_of_its_oxygens_on_Si": 0.57, "share_of_its_oxygens_on_Hf": 0.61}, "Sm": {"effective_coordination_number": 6.1, "oxygen_bond_angstrom": 2.339, "share_of_its_oxygens_on_Si": 0.25, "share_of_its_oxygens_on_Hf": 0.83}}, "Si_O_Si_bridges": 41, "oxygens_on_one_Si": 14, "O_O_bonds": 0}, "structure_from_the_learned_potentials": {"cell_angstrom": [10.5, 10.5, 29.0], "elements": "O O Si O O Si O O O O Si Si O Si O O Si Si Si O Si O O O Si Si O O O O Si Si O O O O Si O O O O O Si O Si Si O Si O O O O Si O O O O O O O O Si O Si Si Si O O Si O O O O O Hf O O O O O O Hf Hf Hf Hf O Hf Hf O O O O O O O Hf O Hf O O O O O O Hf O Hf Hf O O Hf O Hf O O O O O Hf Hf Hf O O Hf O O O Hf O O O Hf Hf O O Hf O O O O Hf Hf O O Sm O O O Ca Ca Ca O O Sm O O Ca O Sm O Sm O", "tags": "100111001101111001110010100101000110100000010100001100010110011111110101211221212111122111112222212112211222112221221111111122221112212212112222111111111111111111", "positions_angstrom": [[9.111, 2.835, 12.081], [4.109, 6.675, 7.404], [1.584, 4.051, 7.927], [9.657, 0.432, 11.111], [7.385, 4.592, 11.106], [2.237, 3.224, 10.71], [2.352, 7.379, 5.65], [8.678, 5.124, 7.544], [3.343, 2.229, 10.023], [8.816, 3.245, 9.579], [1.629, 8.667, 6.371], [7.941, 3.05, 10.936], [4.095, 10.356, 10.629], [1.462, 9.023, 9.47], [6.177, 1.175, 14.123], [1.655, 8.47, 7.997], [7.398, 9.168, 8.46], [4.662, 7.575, 13.719], [9.261, 9.398, 10.83], [2.759, 3.989, 12.066], [3.836, 0.393, 6.229], [2.869, 3.189, 7.459], [2.528, 8.301, 10.462], [0.127, 3.354, 7.763], [10.314, 6.348, 14.737], [7.943, 5.652, 6.18], [7.91, 9.407, 5.36], [10.437, 8.768, 9.921], [6.96, 10.434, 7.54], [4.487, 8.596, 12.424], [5.672, 6.67, 7.823], [6.789, 10.482, 5.919], [5.194, 10.15, 5.679], [1.862, 0.109, 9.368], [3.828, 2.118, 15.077], [5.534, 3.272, 6.585], [3.189, 9.252, 11.63], [0.074, 8.82, 5.883], [6.182, 8.06, 8.519], [6.534, 6.389, 6.492], [7.602, 4.289, 5.308], [2.514, 9.981, 5.977], [3.943, 3.288, 6.229], [6.27, 7.585, 14.091], [9.007, 8.393, 6.086], [5.266, 2.503, 14.483], [3.984, 0.674, 7.834], [2.973, 6.073, 6.398], [8.116, 2.613, 7.21], [3.692, 1.853, 5.475], [1.007, 2.318, 11.202], [1.784, 4.257, 9.544], [9.042, 3.619, 8.058], [3.614, 4.779, 5.575], [7.008, 1.477, 5.274], [6.688, 6.925, 11.068], [8.846, 6.849, 5.533], [0.956, 4.795, 18.827], [9.185, 9.316, 19.928], [8.65, 8.45, 7.684], [5.913, 5.393, 8.792], [3.364, 0.743, 9.386], [0.038, 1.254, 13.482], [10.256, 1.654, 11.965], [4.181, 4.678, 12.477], [6.198, 5.548, 10.435], [2.06, 9.723, 12.621], [4.81, 4.987, 11.037], [7.038, 2.917, 6.044], [7.835, 9.539, 9.977], [1.665, 5.462, 7.149], [5.067, 3.595, 13.309], [0.375, 6.016, 23.719], [1.018, 7.495, 17.865], [7.696, 4.266, 19.684], [8.015, 7.757, 21.71], [5.294, 0.762, 21.905], [3.61, 4.064, 17.683], [8.059, 2.506, 23.665], [4.122, 6.067, 13.336], [0.369, 2.516, 23.724], [7.369, 7.86, 15.838], [2.251, 8.27, 16.237], [10.092, 6.001, 18.104], [7.678, 7.836, 19.525], [0.368, 9.519, 23.726], [6.767, 4.257, 23.292], [5.116, 9.649, 18.269], [6.493, 9.485, 19.753], [3.601, 0.615, 17.807], [3.637, 5.935, 19.89], [3.824, 8.151, 14.977], [8.015, 4.255, 21.707], [8.059, 9.502, 23.671], [5.294, 4.262, 21.902], [1.517, 7.767, 23.296], [0.044, 0.764, 21.908], [7.388, 1.049, 15.868], [2.765, 7.773, 21.709], [6.556, 2.814, 19.334], [3.664, 8.122, 17.757], [8.015, 0.754, 21.712], [5.294, 7.765, 21.904], [3.793, 2.477, 20.143], [7.732, 4.35, 15.869], [0.042, 7.767, 21.909], [4.179, 2.513, 22.191], [6.765, 7.758, 23.295], [8.793, 2.508, 15.907], [8.88, 7.803, 17.727], [1.515, 0.767, 23.299], [8.064, 6.001, 23.665], [9.43, 2.511, 22.194], [9.189, 2.634, 20.014], [5.618, 2.51, 23.719], [2.81, 9.518, 23.67], [7.99, 9.753, 15.451], [8.7, 4.413, 17.911], [2.743, 4.133, 19.512], [10.23, 9.453, 18.066], [2.939, 2.382, 16.809], [7.918, 4.741, 14.048], [10.021, 5.354, 16.028], [2.67, 0.781, 19.63], [2.766, 4.265, 21.706], [2.816, 6.017, 23.66], [2.813, 2.52, 23.668], [9.432, 6.011, 22.193], [0.936, 9.72, 16.324], [1.169, 2.767, 16.156], [1.688, 2.273, 18.722], [9.428, 9.514, 22.197], [6.764, 0.757, 23.297], [6.365, 0.568, 17.491], [5.622, 6.011, 23.716], [4.182, 6.014, 22.188], [6.663, 6.05, 19.497], [0.044, 4.262, 21.908], [6.303, 8.193, 17.565], [3.893, 9.583, 20.018], [1.52, 4.264, 23.294], [4.178, 9.514, 22.195], [5.617, 9.51, 23.723], [2.765, 0.771, 21.713], [10.198, 2.666, 17.82], [1.14, 7.232, 14.988], [6.851, 1.92, 10.966], [10.321, 5.587, 13.343], [6.2, 0.09, 11.823], [10.375, 3.363, 14.285], [5.062, 6.07, 17.908], [9.255, 6.191, 19.962], [9.026, 7.37, 14.722], [7.668, 0.935, 19.5], [6.763, 5.97, 16.407], [1.28, 9.83, 19.283], [0.153, 9.554, 13.865], [9.032, 8.597, 12.193], [2.448, 7.846, 19.566], [6.176, 3.042, 15.756], [8.147, 6.442, 12.667], [9.223, 0.655, 17.844]]}, "structure_after_r2SCAN": {"cell_angstrom": [10.5, 10.5, 29.0], "elements": "O O Si O O Si O O O O Si Si O Si O O Si Si Si O Si O O O Si Si O O O O Si Si O O O O Si O O O O O Si O Si Si O Si O O O O Si O O O O O O O O Si O Si Si Si O O Si O O O O O Hf O O O O O O Hf Hf Hf Hf O Hf Hf O O O O O O O Hf O Hf O O O O O O Hf O Hf Hf O O Hf O Hf O O O O O Hf Hf Hf O O Hf O O O Hf O O O Hf Hf O O Hf O O O O Hf Hf O O Sm O O O Ca Ca Ca O O Sm O O Ca O Sm O Sm O", "tags": "100111001101111001110010100101000110100000010100001100010110011111110101211221212111122111112222212112211222112221221111111122221112212212112222111111111111111111", "positions_angstrom": [[9.049, 2.931, 12.051], [4.109, 6.675, 7.404], [1.584, 4.051, 7.927], [9.633, 0.586, 10.972], [7.3, 4.631, 11.088], [2.225, 3.297, 10.706], [2.352, 7.379, 5.65], [8.678, 5.124, 7.544], [3.308, 2.283, 10.013], [8.796, 3.299, 9.582], [1.629, 8.667, 6.371], [7.877, 3.106, 10.907], [4.057, 10.423, 10.608], [1.441, 9.086, 9.44], [6.191, 1.264, 14.02], [1.655, 8.47, 7.997], [7.398, 9.168, 8.46], [4.658, 7.667, 13.649], [9.253, 9.54, 10.771], [2.732, 4.064, 12.066], [3.836, 0.393, 6.229], [2.869, 3.189, 7.459], [2.47, 8.376, 10.471], [0.127, 3.354, 7.763], [10.342, 6.49, 14.642], [7.943, 5.652, 6.18], [7.91, 9.407, 5.36], [10.408, 8.865, 9.878], [6.96, 10.434, 7.54], [4.453, 8.66, 12.352], [5.672, 6.67, 7.823], [6.789, 10.482, 5.919], [5.194, 10.15, 5.679], [1.832, 0.172, 9.325], [3.819, 2.203, 14.946], [5.534, 3.272, 6.585], [3.147, 9.343, 11.608], [0.074, 8.82, 5.883], [6.182, 8.06, 8.519], [6.534, 6.389, 6.492], [7.602, 4.289, 5.308], [2.514, 9.981, 5.977], [3.943, 3.288, 6.229], [6.272, 7.732, 13.971], [9.007, 8.393, 6.086], [5.265, 2.576, 14.37], [3.984, 0.674, 7.834], [2.973, 6.073, 6.398], [8.116, 2.613, 7.21], [3.692, 1.853, 5.475], [0.973, 2.43, 11.202], [1.78, 4.317, 9.532], [9.042, 3.619, 8.058], [3.614, 4.779, 5.575], [7.008, 1.477, 5.274], [6.616, 6.996, 10.978], [8.846, 6.849, 5.533], [0.943, 5.202, 18.744], [9.046, 9.566, 19.724], [8.65, 8.45, 7.684], [5.913, 5.393, 8.792], [3.338, 0.798, 9.365], [-0.059, 1.349, 13.419], [10.2, 1.76, 11.905], [4.154, 4.767, 12.442], [6.142, 5.592, 10.409], [2.052, 9.844, 12.619], [4.726, 5.095, 10.988], [7.038, 2.917, 6.044], [7.812, 9.594, 9.96], [1.665, 5.462, 7.149], [5.088, 3.679, 13.205], [0.208, 6.28, 23.569], [0.837, 7.798, 17.609], [7.587, 4.543, 19.518], [7.848, 8.022, 21.56], [5.128, 1.026, 21.755], [3.568, 4.343, 17.512], [7.893, 2.77, 23.514], [4.132, 6.14, 13.332], [0.203, 2.78, 23.574], [7.347, 8.028, 15.725], [2.183, 8.532, 16.049], [9.987, 6.254, 17.947], [7.546, 8.077, 19.375], [0.201, 9.783, 23.575], [6.601, 4.521, 23.142], [4.979, 9.848, 18.093], [6.31, 9.679, 19.604], [3.505, 0.849, 17.65], [3.598, 6.18, 19.772], [3.846, 8.268, 14.91], [7.848, 4.519, 21.556], [7.893, 9.766, 23.52], [5.128, 4.526, 21.752], [1.35, 8.031, 23.146], [-0.122, 1.028, 21.758], [7.439, 1.182, 15.761], [2.598, 8.037, 21.559], [6.432, 3.154, 19.012], [3.529, 8.351, 17.601], [7.848, 1.018, 21.562], [5.128, 8.029, 21.754], [3.707, 2.718, 20.0], [7.635, 4.5, 15.754], [-0.124, 8.031, 21.759], [4.012, 2.777, 22.041], [6.599, 8.022, 23.144], [8.767, 2.725, 15.731], [8.741, 8.01, 17.57], [1.348, 1.031, 23.149], [7.898, 6.266, 23.515], [9.264, 2.775, 22.043], [9.047, 2.91, 19.872], [5.452, 2.774, 23.569], [2.644, 9.782, 23.519], [8.035, 9.899, 15.306], [8.618, 4.682, 17.754], [2.705, 4.396, 19.349], [10.091, 9.685, 17.829], [2.932, 2.632, 16.65], [7.926, 4.868, 13.957], [10.082, 5.504, 15.936], [2.556, 1.031, 19.464], [2.599, 4.529, 21.556], [2.649, 6.281, 23.51], [2.646, 2.784, 23.517], [9.266, 6.275, 22.042], [0.838, 9.966, 16.117], [1.19, 2.982, 15.949], [1.676, 2.597, 18.546], [9.262, 9.778, 22.046], [6.597, 1.021, 23.146], [6.253, 0.715, 17.276], [5.455, 6.275, 23.566], [4.016, 6.278, 22.037], [6.547, 6.31, 19.33], [-0.122, 4.526, 21.758], [6.182, 8.409, 17.378], [3.728, 9.836, 19.86], [1.353, 4.528, 23.144], [4.011, 9.778, 22.044], [5.451, 9.774, 23.572], [2.599, 1.035, 21.562], [10.144, 2.916, 17.632], [1.158, 7.408, 14.836], [6.814, 1.954, 10.928], [10.36, 5.725, 13.251], [6.169, 0.124, 11.792], [10.324, 3.532, 14.133], [4.966, 6.312, 17.699], [9.134, 6.445, 19.814], [9.043, 7.5, 14.67], [7.496, 1.189, 19.314], [6.709, 6.157, 16.267], [1.105, 10.173, 19.044], [0.069, 9.687, 13.794], [9.03, 8.796, 12.163], [2.237, 8.034, 19.401], [6.136, 3.161, 15.641], [8.163, 6.58, 12.544], [9.038, 0.872, 17.57]]}, "notes_on_the_results": {"known_limit": "Where our DFT code holds a lanthanide's 4f shell in the core, it uses pslibrary's PAW files with an added f projector. That projector was set by agreement with VASP, so a repeat in VASP isn't wholly independent. "}, "run_times": ["melt and quench of 2 cells with the learned potential PET-MAD, 64 runs (162 atoms): 2,143 to 5,808 s each on 4 vCPUs (AMD EPYC, Intel Xeon).", "r²SCAN relaxation in our DFT code, 128 runs (162 atoms): 126 to 911 s each on 16 vCPUs (AMD EPYC, Intel Xeon).", "HSE06 single point in our DFT code, 4 runs (162 atoms): 661 to 1,191 s each on 16 vCPUs (AMD EPYC, Intel Xeon)."]}